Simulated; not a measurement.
{"formula": "Na4Tb3YSe8", "space_group": "R-3m", "property": "relaxed structure and formation energy", "method": {"name": "r²SCAN+rVV10", "program": "our DFT code"}, "notes": ["A learned potential took the relaxation's first steps, and DFT finished it. No distortion of lower symmetry was looked for, except any that an order of spins or orbitals brings, so the crystal may be unstable against one.", "The hull is built from a list of measured and predicted phases of these elements, in the same method. Most of those were relaxed by a learned potential and then loosely by DFT, which in a few left the potential's cell as it was.", "A label such as Na1 counts that element's sites, in the structure's order.", "The formation energy is relative to bcc Na, hcp Tb (taken without spin, though weak 5d moments would lower that metal by about 20 meV per atom in r²SCAN with 4f frozen), hcp Y (ferromagnetic in r²SCAN+rVV10, unlike the real metal; the moments lower that metal by about 40 meV per Y atom) and trigonal Se.", "Our list of phases has no other structure of this formula, so none was compared.", "Tb is calculated as trivalent, with its 4f electrons held in the core, so their moment and levels are left out. Its PAW file is pslibrary's, regenerated with an added f projector that was set by agreement with VASP.", "Holding 4f in the core leaves false steps in formation energy from one lanthanide to the next. The energy above the hull mostly cancels these steps. A frozen 4f shell overstates the lanthanides' contraction. In our r²SCAN tests against measured cells, insulators' volumes were typically 2% too large with Pr or Nd and 1 to 2% too small with Dy to Tm, against 0.5% too large with Y, La or Lu.", "The gap in r²SCAN+rVV10 is usually too narrow, but the 4f levels that are left out, above all Pr's and Tb's, can really lie inside a wide gap, and make the real one narrower still."], "caution": "Some of these results are doubtful; see the notes after them.", "values": {"formation_energy_eV_per_atom": -1.995, "energy_above_hull_meV_per_atom": 0, "band_gap_eV": 2.16, "density_g_per_cm3": 5.3, "volume_Å3_per_atom": 25.23, "magnetic_order_without_4f_moments": "none", "dimensions_of_bonding": 3, "is_polar": false, "nearest_neighbours_Å": {"Tb–Se": 2.87, "Y–Se": 2.87, "Na–Se": 3.0}, "neighbours": {"Na1": "6 Se at 3.00 Å [NaSe₆ octahedron, angles 87 to 93°]", "Na2": "6 Se at 3.00 Å [NaSe₆ octahedron, angles 87 to 93°]", "Tb": "6 Se at 2.87 Å [TbSe₆ octahedron]", "Y": "6 Se at 2.87 Å [YSe₆ octahedron]", "Se1": "3 Tb at 2.87 Å and 3 Na at 3.00 Å", "Se2": "1 Y at 2.87 Å, 2 Tb at 2.87 Å and 3 Na at 3.00 Å"}, "lowest_mixture_of_other_formulas": [{"formula": "NaTbSe2", "space_group": "R-3m", "share_of_atoms": 0.75, "formation_energy_eV_per_atom": -1.994, "structure_is_from": "the Materials Project"}, {"formula": "NaYSe2", "space_group": "R-3m", "share_of_atoms": 0.25, "formation_energy_eV_per_atom": -1.995, "structure_is_from": "the Materials Project"}], "energy_above_that_mixture_meV_per_atom": 0}, "structure": {"cell": {"a": 8.238, "c": 20.604}, "sites": [["Na", "3a", 0, 0, 0], ["Na", "9e", 0.5, 0, 0], ["Tb", "9d", 0.5, 0, 0.5], ["Y", "3b", 0, 0, 0.5], ["Se", "6c", 0, 0, 0.2446], ["Se", "18h", 0.1664, 0.8336, 0.5779]], "relaxed_in": "r²SCAN+rVV10", "before_relaxation": {"source": "a calculated one from the Alexandria database", "space_group": "R-3m", "cell": {"a": 8.319, "c": 21.032}, "sites": [["Na", "3a", 0, 0, 0], ["Na", "9e", 0.5, 0, 0], ["Tb", "9d", 0.5, 0, 0.5], ["Y", "3b", 0, 0, 0.5], ["Se", "6c", 0, 0, 0.2435], ["Se", "18h", 0.1664, 0.8336, 0.5767]]}}, "notes_on_the_results": {"notes": ["Through its 6 Se, Na1 shares edges with 6 Na and 6 Tb, and corners with 6 Y. Through its 6 Se, Na2 shares edges with 6 Na, 4 Tb and 2 Y, and corners with 6 Tb. Through its 6 Se, Tb shares edges with 6 Na, 4 Tb and 2 Y, and corners with 6 Na. Through its 6 Se, Y shares edges with 6 Na and 6 Tb, and corners with 6 Na.", "No moments survive from a start with parallel spins.", "Whether the band gap is direct is left open, since the calculated cell is nearly 4 copies of a smaller one, whose bands it folds together."], "on_the_method": {"known_error": "On compounds with a large volume per atom in our tests, it missed measured formation enthalpies by 0.06 eV per atom and volumes by 1.7% on average. Its competing phases and elements may have used any of our builds. Put on one zero, their energies agreed within 0.13 meV per atom in nine of ten, but about one magnetic run in fifty ended in another state."}}, "run_times": {"relaxation_and_ground_state": ["The learned potential PET-OMat, first guess at the structure, which DFT may not use (16 atoms): 8 s on 4 vCPUs (AMD EPYC).", "Our DFT code, r²SCAN+rVV10 single point, 2 runs (16 atoms): 24 s (98 k-points) and 31 s (3×3×3 k-mesh, spin-polarised) on 4 vCPUs (Intel Xeon).", "Our DFT code, r²SCAN+rVV10 relaxation (16 atoms, 3×3×3 k-mesh, 5 steps): 10 s on 16 vCPUs (Intel Xeon).", "Our DFT code, r²SCAN+rVV10 single point with band energies (16 atoms, 3×3×3 k-mesh, bands at 35 k-points): 9 s on 16 vCPUs (Intel Xeon).", "Our DFT code, r²SCAN+rVV10 single point with band energies (16 atoms, 3×3×3 k-mesh, bands at 3 k-points): 16 s on 4 vCPUs (Intel Xeon).", "Together these used 10 vCPU-minutes."]}}